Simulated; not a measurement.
{"formula": "Rb3CuSi4", "space_group": "Pmmn", "property": "refractive index and optical absorption", "method": {"name": "r²SCAN by independent particles, moved to HSE06's gap, without excitons, local fields, phonons or spin–orbit coupling", "program": "dft", "known_error": "In our tests on 54 crystals with direct gaps over 1.2 eV, it missed the refractive index measured below the gap by 3% on average, while Abbe numbers were about a quarter too high, and absorption near the edge was often only half the measured."}, "notes": ["The onsets share the error of HSE06's gap. In our tests on 80 compounds of Cu or Ag, HSE06 missed the measured gap by 0.35 eV on average, and was usually too narrow.", "Coordinates of k are in the reciprocal axes of the conventional cell.", "The remaining notes are on the crystal's structure and ground state.", "In an intermetallic compound, boride, carbide or silicide of a transition metal, the gap in r²SCAN can be too wide as well as too narrow."], "structure": {"origin_choice": 2, "cell": {"a": 6.912, "b": 12.499, "c": 5.711}, "sites": [["Rb", "2a", 0.25, 0.25, 0.0597], ["Rb", "4e", 0.25, 0.0172, 0.6575], ["Cu", "2b", 0.25, 0.75, 0.8062], ["Si", "4e", 0.25, 0.6504, 0.1625], ["Si", "4f", 0.5707, 0.25, 0.5515]], "relaxed_in": "r²SCAN", "starting_structure": "a guess, made by putting other elements into another crystal's structure, and relaxing or resizing it with learned potentials"}, "values": {"refractive_index_at_long_wavelengths": 2.76, "electronic_permittivity": 7.71, "refractive_index_at_589_nm": 3.42, "refractive_index_at_589_nm_by_polarisation": {"along a": 3.04, "along b": 2.93, "along c": 4.29}, "birefringence_at_long_wavelengths": 0.652, "birefringence_at_589_nm": 1.351, "abbe_number": null, "onset_of_direct_absorption_at_1_per_μm_eV": 1.76, "onset_above_band_gap_eV": 0.14, "onset_of_direct_absorption_at_10_per_μm_eV": 1.91, "direct_absorption_at_589_nm_per_μm": 19, "efficiency_of_an_ideal_solar_cell_0.5_μm_thick_by_direct_absorption_percent": 25.1}, "ground_state": {"method": "r²SCAN", "program": "dft", "energy_above_hull_meV_per_atom": 0, "magnetic_order": "none"}, "notes_on_the_results": {"notes": ["Every transition is moved up by 0.42 eV, which makes the least direct gap 1.76 eV, as in HSE06. The band gap in HSE06 is 1.62 eV, and without phonons nothing is absorbed between the two.", "The transition across r²SCAN's least direct gap, at a point near k = (0.38, 0.48, 0), is allowed: its Kane energy 2|p|²/m is 2.02 eV, as a mean over polarisations (0.38 along a, 0.02 along b and 5.7 along c). Several states lie at each end, and the Kane energy is summed over those at one end.", "Some polarisation reaches 1 per μm at 1.76 eV, and at 1.89 eV all of them do, a spread of 0.13 eV. By axis, it is first reached at 1.78 eV along a, 1.89 eV along b and 1.76 eV along c.", "Up to 9 eV, the mean ε₂, smoothed by 0.1 eV, has peaks of 7.2 at 2.4 eV and 10 at 4.1 eV.", "Light of 589 nm lies above the direct gap, so the index there is the real part of a complex one, which we haven't tested and which can change fast with the wavelength. The mean index doesn't rise from 656 nm to 486, where it is 3.51 and 3.00, so it has no Abbe number.", "The mean indices, the absorption, its onsets and the efficiency are from n and k averaged over the three principal polarisations, whose permittivities are the eigenvalues of the complex tensor. The electronic permittivity is the mean of those eigenvalues in the static limit, and so needn't be the mean index squared. At 589 nm the three polarisations have indices of 2.93, 3.04 and 4.29, and coefficients 4πk/λ of 1.6, 2.1 and 52 per μm. Where the polarisations differ much, a real film or powder can be far from their mean, depending on its grains' size and orientation.", "Sunlight (AM1.5G) offers 24.8 mA/cm² above the band gap of 1.62 eV, of which a film 500 nm thick on a mirror, with no reflection at its front, absorbs 20.7 by direct transitions. With only the radiative loss of a perfect absorber with that gap, a film's efficiency would be 25.1%."]}, "run_times": {"this_property": ["HSE06 single point with band energies (16 atoms, 32 k-points, bands at 3 k-points): 18 s on 32 vCPUs (AMD EPYC).", "r²SCAN single point with independent-particle optics (16 atoms, 40 k-points, 148 bands, k·p interpolation between the k-points): 44 s on 4 vCPUs (AMD EPYC).", "r²SCAN single point with independent-particle optics (16 atoms, 40 k-points, 1 k-point for the optics, 26 empty bands): 14 s on 4 vCPUs (AMD EPYC).", "Together these used 13 vCPU-minutes."]}}